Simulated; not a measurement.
{"formula": "NiGa2O4", "space_group": "P4_122", "property": "phonon spectrum", "method": {"name": "harmonic phonons by finite displacements in r²SCAN+U", "program": "The DFT code for the forces and phonopy 4.13 for the interpolation, with our own scripts for the force constants and sums", "known_error": "In our tests of r²SCAN on magnetic insulators, mostly with a U, the highest optical frequency at Γ, without any longitudinal shift, was typically 1% from the measured one and at worst 35% (17 crystals), and the entropy, which lacks the spins' part, up to 22% too low (4)."}, "notes": ["The force constants are from frozen waves at 6 distinct wavevectors, on a superlattice that is at least 11 Å across.", "The LO–TO splitting is from Born charges and ε∞ found by perturbation theory with PBEsol+U, on the crystal as relaxed in PBEsol+U, with a U of 6.2 eV on Ni, so the longitudinal modes and the highest frequency are less sure than the rest.", "The sums over the modes are given whether or not the crystal survives to each temperature, and leave out anharmonicity, thermal expansion and the spins' part.", "An instability between the calculated wavevectors could be missed, as could a weak one to a uniform strain.", "The Debye temperature is that of a Debye spectrum with the same mean frequency, and can lie far from the usual one, which rests on the sound waves.", "The dispersion's lines are in the reciprocal axes of the conventional cell, and run from Γ up to the wave that doubles the primitive cell. A point with * is interpolated, which is least sure for the lowest branches, and can make a real mode imaginary. At ζ = 0 the longitudinal modes have their shift for that direction.", "The remaining notes are on the crystal's structure and ground state.", "In our tests on oxides of divalent Mn or Ni, the gap in r²SCAN with a U was mostly too narrow, by up to 1.8 eV.", "r²SCAN+U can choose the wrong magnetic order, or give one to a crystal that really has none."], "structure": {"cell": {"a": 5.85, "c": 8.252}, "sites": [["Ni", "4a", 0, 0.2445, 0], ["Ga", "4b", 0.5, 0.242, 0], ["Ga", "4c", 0.2536, 0.2536, 0.375], ["O", "8d", 0.0104, 0.2589, 0.7503], ["O", "8d", 0.259, 0.4862, 0.9901]], "relaxed_in": "r²SCAN+U (U = 2.4 eV on Ni)", "starting_structure": "a calculated one from the Open Quantum Materials Database"}, "values": {"has_imaginary_modes": false, "highest_frequency_cm-1": 732, "optical_frequencies_at_gamma_cm-1": [132, 136, 142, 144, 155, 155, 160, 182, 183, 188, 188, 189, 195, 195, 201, 201, 206, 210, 210, 229, 231, 232, 236, 243, 243, 293, 298, 298, 300, 339, 339, 342, 342, 342, 345, 348, 352, 360, 360, 368, 391, 393, 406, 406, 409, 412, 413, 413, 415, 418, 423, 439, 458, 458, 492, 492, 494, 504, 504, 517, 517, 519, 522, 538, 547, 555, 565, 594, 594, 594, 601, 609, 609, 612, 638, 684, 684, 709, 709, 710, 732], "frequencies_at_zone_boundary_cm-1": {"Z": [82, 82, 83, 83, 137, 137, 151, 151, 157, 157, 175, 175, 179, 179, 194, 194, 196, 196, 203, 203, 208, 208, 210, 210, 224, 224, 265, 265, 313, 313, 324, 324, 324, 324, 341, 341, 342, 342, 356, 356, 370, 370, 380, 380, 388, 388, 409, 409, 411, 411, 415, 415, 426, 426, 454, 454, 494, 494, 499, 499, 511, 511, 514, 514, 526, 526, 527, 527, 577, 577, 600, 600, 601, 601, 602, 602, 656, 656, 697, 697, 704, 704, 728, 728], "X": [96, 96, 108, 122, 144, 146, 152, 153, 160, 165, 171, 182, 185, 187, 188, 188, 191, 193, 194, 205, 205, 211, 235, 235, 248, 254, 277, 285, 294, 297, 298, 298, 300, 308, 337, 340, 353, 354, 360, 368, 371, 371, 378, 383, 395, 396, 399, 402, 410, 412, 421, 426, 431, 434, 458, 461, 491, 496, 499, 500, 506, 517, 519, 520, 522, 525, 536, 540, 557, 568, 577, 593, 604, 616, 617, 624, 649, 658, 689, 701, 704, 708, 726, 727], "R": [108, 108, 110, 110, 126, 126, 127, 127, 151, 151, 180, 180, 183, 183, 188, 188, 210, 210, 214, 214, 232, 232, 245, 245, 251, 251, 264, 264, 271, 271, 303, 303, 309, 309, 344, 344, 348, 348, 357, 357, 382, 382, 386, 386, 391, 391, 405, 405, 408, 408, 422, 422, 428, 428, 451, 451, 497, 497, 506, 506, 510, 510, 519, 519, 522, 522, 528, 528, 573, 573, 584, 584, 606, 606, 621, 621, 666, 666, 672, 672, 717, 717, 728, 728], "M": [129, 135, 135, 140, 142, 143, 143, 146, 180, 182, 182, 187, 190, 196, 196, 196, 201, 201, 203, 211, 231, 232, 232, 237, 242, 246, 250, 250, 290, 290, 290, 302, 303, 303, 307, 307, 334, 353, 353, 364, 375, 390, 390, 402, 410, 413, 413, 416, 420, 420, 426, 427, 437, 451, 462, 462, 489, 489, 502, 507, 513, 513, 514, 515, 543, 543, 546, 546, 555, 558, 583, 583, 592, 592, 607, 629, 680, 684, 685, 685, 701, 709, 709, 717], "A": [140, 140, 142, 142, 151, 151, 153, 153, 165, 165, 165, 165, 179, 179, 183, 183, 201, 201, 210, 210, 245, 245, 249, 249, 264, 264, 265, 265, 276, 276, 277, 277, 302, 302, 311, 311, 357, 357, 366, 366, 379, 379, 383, 383, 399, 399, 408, 408, 416, 416, 424, 424, 459, 459, 467, 467, 491, 491, 498, 498, 505, 505, 528, 528, 530, 530, 549, 549, 562, 562, 570, 570, 606, 606, 614, 614, 683, 683, 686, 686, 704, 704, 714, 714]}, "dispersion_cm-1": {"(ζ, 0, 0)": {"ζ = 0": [0, 0, 0, 132, 136, 142, 144, 155, 155, 160, 182, 183, 188, 189, 191, 195, 195, 201, 202, 206, 210, 210, 229, 231, 232, 236, 243, 243, 293, 298, 299, 300, 339, 341, 342, 342, 342, 345, 348, 352, 361, 368, 368, 391, 393, 406, 409, 411, 412, 413, 415, 418, 423, 439, 456, 458, 486, 492, 492, 494, 504, 506, 517, 519, 522, 531, 538, 547, 555, 565, 594, 594, 601, 609, 609, 612, 638, 677, 684, 698, 709, 710, 714, 732], "ζ = 1/4*": [48, 60, 106, 134, 136, 144, 152, 154, 159, 162, 166, 169, 187, 188, 189, 193, 194, 194, 198, 200, 203, 213, 233, 238, 252, 255, 262, 262, 267, 293, 297, 313, 328, 331, 331, 345, 350, 351, 354, 355, 362, 371, 379, 391, 394, 395, 400, 407, 407, 416, 418, 421, 425, 437, 457, 464, 488, 492, 494, 502, 506, 508, 512, 522, 522, 532, 538, 543, 556, 566, 583, 596, 601, 612, 614, 624, 632, 677, 683, 703, 704, 708, 718, 731], "ζ = 1/2": [96, 96, 108, 122, 144, 146, 152, 153, 160, 165, 171, 182, 185, 187, 188, 188, 191, 193, 194, 205, 205, 211, 235, 235, 248, 254, 277, 285, 294, 297, 298, 298, 300, 308, 337, 340, 353, 354, 360, 368, 371, 371, 378, 383, 395, 396, 399, 402, 410, 412, 421, 426, 431, 434, 458, 461, 491, 496, 499, 500, 506, 517, 519, 520, 522, 525, 536, 540, 557, 568, 577, 593, 604, 616, 617, 624, 649, 658, 689, 701, 704, 708, 726, 727]}, "(ζ, ζ, 0)": {"ζ = 0": [0, 0, 0, 132, 136, 142, 144, 155, 155, 160, 182, 183, 188, 189, 191, 195, 195, 201, 202, 206, 210, 210, 229, 231, 232, 236, 243, 243, 293, 298, 299, 300, 339, 341, 342, 342, 342, 345, 348, 352, 361, 368, 368, 391, 393, 406, 409, 411, 412, 413, 415, 418, 423, 439, 456, 458, 486, 492, 492, 494, 504, 506, 517, 519, 522, 531, 538, 547, 555, 565, 594, 594, 601, 609, 609, 612, 638, 677, 684, 698, 709, 710, 714, 732], "ζ = 1/4*": [82, 85, 137, 143, 144, 146, 147, 153, 160, 170, 173, 173, 174, 179, 181, 194, 197, 199, 201, 206, 208, 212, 224, 245, 245, 265, 266, 268, 275, 276, 304, 305, 318, 323, 324, 341, 348, 351, 358, 364, 369, 378, 384, 385, 392, 399, 401, 408, 417, 420, 421, 424, 426, 440, 462, 465, 487, 488, 498, 503, 508, 509, 515, 521, 528, 535, 537, 542, 557, 563, 590, 591, 595, 602, 620, 626, 639, 681, 687, 694, 705, 709, 714, 728], "ζ = 1/2": [129, 135, 135, 140, 142, 143, 143, 146, 180, 182, 182, 187, 190, 196, 196, 196, 201, 201, 203, 211, 231, 232, 232, 237, 242, 246, 250, 250, 290, 290, 290, 302, 303, 303, 307, 307, 334, 353, 353, 364, 375, 390, 390, 402, 410, 413, 413, 416, 420, 420, 426, 427, 437, 451, 462, 462, 489, 489, 502, 507, 513, 513, 514, 515, 543, 543, 546, 546, 555, 558, 583, 583, 592, 592, 607, 629, 680, 684, 685, 685, 701, 709, 709, 717]}, "(0, 0, ζ)": {"ζ = 0": [0, 0, 0, 132, 136, 142, 144, 155, 155, 160, 182, 183, 188, 188, 193, 195, 195, 201, 201, 206, 210, 210, 229, 231, 233, 236, 243, 243, 293, 298, 298, 300, 339, 339, 342, 342, 343, 346, 348, 352, 361, 361, 368, 393, 406, 406, 409, 410, 413, 413, 415, 415, 423, 439, 458, 458, 489, 492, 492, 494, 504, 504, 517, 517, 519, 522, 538, 547, 565, 583, 594, 594, 594, 601, 609, 609, 638, 684, 684, 694, 709, 709, 710, 732], "ζ = 1/4*": [43, 43, 70, 114, 116, 147, 153, 154, 157, 164, 182, 187, 187, 188, 190, 191, 193, 197, 198, 202, 207, 209, 216, 223, 224, 229, 250, 265, 298, 303, 309, 317, 335, 336, 338, 339, 343, 350, 351, 358, 359, 363, 370, 385, 402, 402, 408, 409, 412, 412, 415, 418, 420, 439, 444, 463, 491, 493, 495, 497, 509, 510, 517, 517, 518, 519, 535, 538, 568, 587, 591, 596, 599, 601, 606, 609, 643, 673, 692, 696, 702, 708, 721, 731], "ζ = 1/2": [82, 82, 83, 83, 137, 137, 151, 151, 157, 157, 175, 175, 179, 179, 194, 194, 196, 196, 203, 203, 208, 208, 210, 210, 224, 224, 265, 265, 313, 313, 324, 324, 324, 324, 341, 341, 342, 342, 356, 356, 370, 370, 380, 380, 388, 388, 409, 409, 411, 411, 415, 415, 426, 426, 454, 454, 494, 494, 499, 499, 511, 511, 514, 514, 526, 526, 527, 527, 577, 577, 600, 600, 601, 601, 602, 602, 656, 656, 697, 697, 704, 704, 728, 728]}}, "density_of_states": {"bin_width_cm-1": 40, "percent_of_modes": [0, 1, 2, 8, 11, 7, 6, 6, 7, 8, 9, 3, 9, 5, 5, 5, 2, 5, 2]}, "mean_frequency_cm-1": 382, "mean_frequency_by_element_cm-1": {"Ni": 246, "Ga": 245, "O": 485}, "debye_temperature_of_the_mean_frequency_K": 733, "widest_gap_cm-1": 15, "branch_groups": [{"branches": 56, "range_cm-1": [0, 470], "kinetic_energy_percent": {"Ga": 40, "O": 39, "Ni": 21}}, {"branches": 28, "range_cm-1": [485, 732], "kinetic_energy_percent": {"O": 93}}], "zero_point_energy_meV_per_atom": 71.1, "vibrational_free_energy_meV_per_atom": {"50 K": 71, "100 K": 70, "200 K": 64, "298 K": 50, "600 K": -27, "1000 K": -183}, "vibrational_entropy_J_per_K_mol_atoms": {"50 K": 0.5, "100 K": 3.0, "200 K": 9.9, "298 K": 16.5, "600 K": 31.3, "1000 K": 43.4}, "isochoric_heat_capacity_J_per_K_mol_atoms": {"50 K": 1.6, "100 K": 6.2, "200 K": 14.2, "298 K": 18.6, "600 K": 23.0, "1000 K": 24.2}, "isochoric_specific_heat_at_298_K_J_per_g_K": 0.496, "mean_on_site_force_constant_N_per_m": {"Ni": 243, "Ga": 306, "O": 240}, "rms_displacement_along_one_axis_at_298_K_Å": {"Ni": 0.061, "Ga": 0.059, "O": 0.066}, "rms_displacement_along_one_axis_at_0_K_Å": {"Ni": 0.037, "Ga": 0.035, "O": 0.05}, "rms_displacement_by_axis_at_298_K_Å": {"Ni": {"c": 0.061, "perpendicular to c": 0.06}, "Ga": {"c": 0.059, "perpendicular to c": 0.059}, "O": {"c": 0.067, "perpendicular to c": 0.066}}}, "measured": ["Measured on NiGa2O4 (Fd-3m): standard entropy 130.2 J/(mol K) (298 K).", "Measured on NiGa2O4 (Fd-3m): standard entropy 130.2 J/(mol K), or 18.6 J/(K·mol of atoms) (298 K).", "Measured on NiGa2O4 (Fd-3m): standard entropy 18.6 J/(K·mol of atoms) (298 K)."], "ground_state": {"method": "r²SCAN+U", "program": "dft", "energy_above_hull_meV_per_atom": 0, "magnetic_order": "antiferromagnetic"}, "notes_on_the_results": {"notes": ["The optical frequencies at Γ are without the shift of the longitudinal modes, which takes none above the highest.", "The zone's boundary is listed only where a wave doubles the cell. The softest mode there has 58% of its kinetic energy on Ga, 21% on O and 20% on Ni, and moves the atoms mostly perpendicular to c. Ga moves furthest.", "The forces are those of its calculated antiferromagnetic order at 0 K."]}, "run_times": {"this_property": ["r²SCAN+U single point, 102 runs (spin-polarised): from 36 s (56 atoms, 32 k-points) to 4.0 min (112 atoms, 16 k-points) on 16 vCPUs, summing to 2.9 h.", "PBEsol+U single point (56 atoms, 3×3×3 k-mesh, spin-polarised): 42 s on 4 vCPUs (AMD EPYC).", "PBEsol+U single point (56 atoms, 5×5×5 k-mesh, spin-polarised): 54 s on 16 vCPUs (AMD EPYC).", "PBEsol+U relaxation (56 atoms, 3×3×3 k-mesh, spin-polarised, 5 steps): 29 s on 16 vCPUs (AMD EPYC).", "PBEsol+U single point with band energies, 4 runs (56 atoms, 5×5×5 k-mesh, spin-polarised): from 53 s (bands at 4 k-points) to 2.0 min (bands at 52 k-points) on 16 vCPUs (AMD EPYC), summing to 5.7 min.", "PBEsol+U DFPT permittivity and Born charges with their ground state (56 atoms, 36 k-points, 4×4×4 k-mesh for the field's response in a reduced basis, spin-polarised): 17 min on 32 vCPUs (AMD EPYC).", "phonopy, phonon spectrum and thermal properties from given force constants (28 atoms): 3 s on 4 vCPUs (AMD EPYC).", "phonopy, phonon density of states from given force constants (28 atoms): 2 s on 4 vCPUs (AMD EPYC).", "phonopy, phonon dispersion from given force constants (28 atoms): 1 s on 4 vCPUs (AMD EPYC).", "Together these used 57 vCPU-hours."]}}